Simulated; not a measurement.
{"property": "hyperfine couplings of a paramagnetic defect, as ESR and ENDOR would see them", "host": "bixbyite Y₂O₃", "formula": "Y2O3", "defect": "Si on a site of Y", "symbol": "Si_Y", "charge": 2, "spin_S": "1/2", "lies_on": "site 2 of Y's 2 kinds (6 O at a mean 2.28 Å in the crystal)", "method": "Every coupling is calculated by DFT, and not measured, in the plane-wave PAW program VASP 6.6.1 (a patched build), with the tensors as in Szász, Hornos, Marsman and Gali (Phys. Rev. B 88, 075202). Each is under its method's name: the screened hybrid HSE06; DD-PBE0, an unscreened hybrid with a share of 1/ε∞ = 0.267 of exact exchange (with ε∞ from r²SCAN in our DFT code); the meta-GGA r²SCAN; or the GGA PBEsol. With less exact exchange a trapped carrier tends to spread further. The cell has 160 sites, on r²SCAN's lattice from our DFT code, with the Γ point alone, a cutoff of 400 eV and the PAW files O, Si_GW and Y_sv. The starting structure and the spin came from an earlier search over sites, shapes and spins, in r²SCAN and HSE06 in our DFT code. HSE06 relaxed it at that spin, aiming at forces under 0.05 eV/Å. Each method was then made self-consistent at that one structure and spin, from HSE06's orbitals. The contact term includes VASP's perturbative term for the core's polarisation at O, which VASP finds with a GGA's potential in every method. It leaves out the frozen core's polarisation at Si and Y. The calculation is scalar-relativistic, with no spin–orbit coupling, and so has no g shift and no orbital term. It has no vibrations either. Nuclear spins, moments and abundances are from EasySpin's table, after Stone (IAEA INDC(NDS)-0658 and 0650).", "lab_check": "For nuclei other than transition-metal guests' own, the method passed its check against 73 measured couplings of 45 centres: HSE06's median error in a coupling's size was 7%, with 65 within 30%. DD-PBE0's was 7%, r²SCAN's 10% and PBEsol's 19%. HSE06's median error in 16 measured quadrupole couplings' sizes was 8%, and 58 of 71 centres had the point group of their source's model. Signs weren't checked, and many of the measured values were read from abstracts or from others' tables. Another 8 measured centres have no finished calculation.", "known_error": "In tests in HSE06 on a few centres, the largest coupling of the atom with the most spin changed by up to 7% in a cell twice as large (5 centres, in SiC, AlN, Si₃N₄ and HfO₂), by up to 3% with a higher cutoff and finer grids (9 centres), and by under 1% when relaxed further (10). In the first two of those tests, weaker couplings changed by up to 11% and 6%. All of those were at the Γ point. For five more centres in smaller cells of InGaZnO₄, In₂O₃ and ZnO, three of them at a mean-value point, the higher cutoff and finer grids changed none by over 4%. In narrower gaps the spin reaches further, and the errors are larger: for Se⁺ in Si, in PBEsol, 512 sites on a mesh changed the nearest Si's coupling by about 20%, and a weaker one by over a factor of two. Each PAW file was tested on a few small radicals or free ions, against all-electron X2C in PySCF in the same functional, with the coupling's operator by our own code. Each isotope below has VASP's error in a for the worst test with s-like spin, and for the worst with pure p or d spin, whose a comes from polarisation alone, where there was such a test. Those errors are percentages of the all-electron HSE06 value, and a positive one lies on the side away from zero. With p or d spin, much of r²SCAN's and PBEsol's difference from HSE06 in a is this error in the core's treatment, so b and the atoms' spins compare the functionals more fairly. The field gradients weren't tested in that way. Quadrupole couplings of B, Zn, Ga, Ge and In may be somewhat off. Searching 61 defects again, with three times the random moves, found a lower state at 7 of their 183 stable charges (4%).", "definitions": "Couplings are for H = S·A·I, with the state's whole spin S, and include the sign of the isotope's magnetic moment. The isotropic part a is the contact term. The axial part b is half of the dipolar principal value of largest size, so an axial tensor has a + 2b along its axis and a − b across it. At g = 2, 28.0 MHz splits a line by 1 mT. Vzz is the electric field gradient's principal value of largest size, and η is |Vxx − Vyy|/|Vzz|. In the methods other than HSE06, b and Vzz are from the principal values whose axes lie nearest to HSE06's. An atom's spin is the net spin, in electrons, of all the space that is nearer to it than to any other atom, so a vacancy's is shared among its neighbours. The parts by angular momentum are those within its PAW sphere, which misses much of a diffuse orbital and can take in some of a neighbour's. Places are in Å from the defect's middle. They and the axes are in the Cartesian frame of the primitive cell below. A small v is a vacancy.", "structure_in_HSE06": {"in_words": "One Si lies 0.34 Å from a 6-fold site of Y, with 4 O at 1.68 to 1.69 Å.", "atoms_as_element_x_y_z_spin": ["Si 0.00 0.00 0.00 0.00", "O -0.88 1.03 0.99 0.05", "O 1.02 -0.92 0.96 0.00", "O -0.90 -0.93 -1.08 0.03", "O 1.03 0.92 -0.98 0.01", "O -1.84 1.81 -1.47 0.83", "O -1.81 -1.78 1.57 0.00"]}, "spin_on_all_atoms_by_element": {"HSE06": {"O": 1.03, "Si": 0.0, "Y": -0.03}, "DD-PBE0": {"O": 1.03, "Si": 0.0, "Y": -0.03}, "r²SCAN": {"O": 1.03, "Si": 0.0, "Y": -0.03}, "PBEsol": {"O": 1.03, "Si": 0.0, "Y": -0.02}}, "isotopes": {"²⁹Si": {"I": "1/2", "γ/2π_MHz/T": -8.465, "natural_abundance_percent": 4.6832, "tests_on_radicals": {"with s-like spin": {"all_electron_a_in_HSE06_MHz": -416, "VASP's_error_percent": {"HSE06": 1, "r²SCAN": -5, "PBEsol": 2}}, "with pure p spin": {"all_electron_a_in_HSE06_MHz": -145, "VASP's_error_percent": {"HSE06": 3, "r²SCAN": -15, "PBEsol": 8}}, "VASP's_error_in_b_in_HSE06_percent": -1}}, "¹⁷O": {"I": "5/2", "γ/2π_MHz/T": -5.774, "Q_barn": -0.0256, "natural_abundance_percent": 0.038, "tests_on_radicals": {"with s-like spin": {"all_electron_a_in_HSE06_MHz": -275, "VASP's_error_percent": {"HSE06": 3, "r²SCAN": 15, "PBEsol": 6}}, "with pure p spin": {"all_electron_a_in_HSE06_MHz": -58.8, "VASP's_error_percent": {"HSE06": 5, "r²SCAN": 69, "PBEsol": 19}}, "VASP's_error_in_b_in_HSE06_percent": 2}}, "⁸⁹Y": {"I": "1/2", "γ/2π_MHz/T": -2.095, "natural_abundance_percent": 100.0, "tests_on_radicals": {"with pure d spin": "none", "with s-like spin": {"all_electron_a_in_HSE06_MHz": -782, "VASP's_error_percent": {"HSE06": 3, "r²SCAN": 4, "PBEsol": 3}}, "VASP's_error_in_b_in_HSE06_percent": 8}}}, "about_the_shells": "No symmetry was imposed on the runs. The approximate point group has those of the crystal's operations that keep the nearby atoms within 0.07 Å (0.2 Å in a flexible network, if its bonds match), and the main spins and their couplings within 15%, in HSE06 or on a mesh if one was run. Spins and tensors are averaged over it, since the supercell and its k-point often have less symmetry than the defect. Where they split like nuclei by more than that, the group found is too low. A shell is the nuclei of one element that lie about as far from the defect's middle and whose principal values match within about 5% of the largest, by symmetry or by chance. Its values are their mean, and its place, neighbours and axis are those of one of them. Only the defect's own atoms, those with the most spin and the most strongly coupled are given, and none that lies nearly as close to the defect's image in the next cell. The values are for one frozen structure, whose spin can be gathered on fewer atoms than ESR finds. A real centre that hops or tunnels between like distortions shows their average, and one on another of the host's sites may differ.", "approximate_point_group": "C1", "shells": [{"nucleus": "²⁹Si", "count": 1, "role": "the defect's own", "place_Å": "0.00 0.00 0.00", "from_the_nearest_atom_with_the_most_spin_Å": 2.97, "neighbours": "4 O at 1.68 to 1.69 Å", "spin_on_each_atom": {"HSE06": -0.003, "DD-PBE0": -0.003, "r²SCAN": -0.003, "PBEsol": -0.002}, "spin_in_its_sphere_in_HSE06": {"p": -0.001, "d": -0.001}, "isotropic_a_MHz": {"HSE06": 2.39, "DD-PBE0": 2.25, "r²SCAN": 3.86, "PBEsol": 5.13}, "axial_b_MHz": {"HSE06": -0.49, "DD-PBE0": -0.5, "r²SCAN": -0.49, "PBEsol": -0.48}, "principal_values_in_HSE06_MHz": [2.96, 2.81, 1.4], "axis_of_b_in_HSE06": "0.62 -0.61 0.50"}, {"nucleus": "¹⁷O", "count": 1, "role": "the one with the most spin in HSE06", "place_Å": "-1.84 1.81 -1.47", "neighbours": "3 Y at 2.23 to 2.34 Å", "spin_on_each_atom": {"HSE06": 0.828, "DD-PBE0": 0.84, "r²SCAN": 0.736, "PBEsol": 0.59}, "spin_in_its_sphere_in_HSE06": {"s": 0.011, "p": 0.663}, "isotropic_a_MHz": {"HSE06": -43.4, "DD-PBE0": -44.5, "r²SCAN": -86.1, "PBEsol": -21.9}, "core's_part_of_a_in_HSE06_MHz": 105, "axial_b_MHz": {"HSE06": -123, "DD-PBE0": -124, "r²SCAN": -111, "PBEsol": -86.5}, "principal_values_in_HSE06_MHz": [-289, 80.0, 78.5], "axis_of_b_in_HSE06": "-0.55 0.64 -0.53", "quadrupole_coupling_eQVzz/h_MHz": {"HSE06": -14.5, "DD-PBE0": -14.8, "r²SCAN": -12.8, "PBEsol": -9.6}, "η_in_HSE06": 0.07}, {"nucleus": "¹⁷O", "count": 1, "place_Å": "-3.67 3.75 -1.21", "from_the_nearest_atom_with_the_most_spin_Å": 2.67, "neighbours": "4 Y at 2.21 to 2.37 Å", "spin_on_each_atom": {"HSE06": 0.084, "DD-PBE0": 0.079, "r²SCAN": 0.113, "PBEsol": 0.132}, "spin_in_its_sphere_in_HSE06": {"s": 0.003, "p": 0.077}, "isotropic_a_MHz": {"HSE06": -17.0, "DD-PBE0": -17.1, "r²SCAN": -22.1, "PBEsol": -12.3}, "core's_part_of_a_in_HSE06_MHz": 12.4, "axial_b_MHz": {"HSE06": -14.6, "DD-PBE0": -13.9, "r²SCAN": -18.7, "PBEsol": -20.3}, "principal_values_in_HSE06_MHz": [-46.2, -2.54, -2.35], "axis_of_b_in_HSE06": "-0.66 0.70 0.27", "quadrupole_coupling_eQVzz/h_MHz": {"HSE06": -1.15, "DD-PBE0": -1.06, "r²SCAN": -1.58, "PBEsol": -1.84}, "η_in_HSE06": 0.85}, {"nucleus": "¹⁷O", "count": 1, "place_Å": "-0.88 1.03 0.99", "from_the_nearest_atom_with_the_most_spin_Å": 2.75, "neighbours": "1 Si at 1.68 Å and 3 Y at 2.48 to 2.78 Å", "spin_on_each_atom": {"HSE06": 0.053, "DD-PBE0": 0.05, "r²SCAN": 0.072, "PBEsol": 0.093}, "spin_in_its_sphere_in_HSE06": {"s": 0.001, "p": 0.049}, "isotropic_a_MHz": {"HSE06": -7.71, "DD-PBE0": -7.73, "r²SCAN": -10.9, "PBEsol": -5.24}, "core's_part_of_a_in_HSE06_MHz": 8.06, "axial_b_MHz": {"HSE06": -9.7, "DD-PBE0": -9.25, "r²SCAN": -12.3, "PBEsol": -14.6}, "principal_values_in_HSE06_MHz": [-27.1, 2.09, 1.89], "axis_of_b_in_HSE06": "0.40 -0.37 0.84", "quadrupole_coupling_eQVzz/h_MHz": {"HSE06": -3.83, "DD-PBE0": -3.86, "r²SCAN": -3.53, "PBEsol": -3.24}, "η_in_HSE06": 0.27}, {"nucleus": "¹⁷O", "count": 1, "place_Å": "-0.90 -0.93 -1.08", "from_the_nearest_atom_with_the_most_spin_Å": 2.92, "neighbours": "1 Si at 1.68 Å and 3 Y at 2.53 to 2.79 Å", "spin_on_each_atom": {"HSE06": 0.026, "DD-PBE0": 0.025, "r²SCAN": 0.035, "PBEsol": 0.048}, "spin_in_its_sphere_in_HSE06": {"s": 0.001, "p": 0.024}, "isotropic_a_MHz": {"HSE06": -2.74, "DD-PBE0": -2.79, "r²SCAN": -4.28, "PBEsol": -1.54}, "core's_part_of_a_in_HSE06_MHz": 4.02, "axial_b_MHz": {"HSE06": -5.02, "DD-PBE0": -4.84, "r²SCAN": -6.35, "PBEsol": -7.79}, "principal_values_in_HSE06_MHz": [-12.8, 2.34, 2.23], "axis_of_b_in_HSE06": "-0.35 0.89 -0.29", "quadrupole_coupling_eQVzz/h_MHz": {"HSE06": -4.03, "DD-PBE0": -4.05, "r²SCAN": -3.82, "PBEsol": -3.59}, "η_in_HSE06": 0.51}, {"nucleus": "⁸⁹Y", "count": 1, "place_Å": "-2.68 2.64 0.42", "from_the_nearest_atom_with_the_most_spin_Å": 2.23, "neighbours": "6 O at 2.21 to 2.48 Å", "spin_on_each_atom": {"HSE06": -0.013, "DD-PBE0": -0.013, "r²SCAN": -0.014, "PBEsol": -0.011}, "spin_in_its_sphere_in_HSE06": {"s": -0.002, "p": -0.007, "d": -0.016}, "isotropic_a_MHz": {"HSE06": 8.55, "DD-PBE0": 8.58, "r²SCAN": 8.39, "PBEsol": 6.83}, "axial_b_MHz": {"HSE06": 0.18, "DD-PBE0": 0.17, "r²SCAN": 0.21, "PBEsol": 0.13}, "principal_values_in_HSE06_MHz": [8.91, 8.47, 8.29], "axis_of_b_in_HSE06": "0.68 -0.67 -0.31"}, {"nucleus": "⁸⁹Y", "count": 1, "place_Å": "-2.67 -0.03 -2.65", "from_the_nearest_atom_with_the_most_spin_Å": 2.34, "neighbours": "6 O at 2.21 to 2.53 Å", "spin_on_each_atom": {"HSE06": -0.006, "DD-PBE0": -0.006, "r²SCAN": -0.007, "PBEsol": -0.005}, "spin_in_its_sphere_in_HSE06": {"s": -0.001, "p": -0.005, "d": -0.007}, "isotropic_a_MHz": {"HSE06": 5.43, "DD-PBE0": 5.48, "r²SCAN": 5.56, "PBEsol": 4.28}, "axial_b_MHz": {"HSE06": 0.14, "DD-PBE0": 0.15, "r²SCAN": 0.17, "PBEsol": 0.09}, "principal_values_in_HSE06_MHz": [5.7, 5.41, 5.18]}, {"nucleus": "⁸⁹Y", "count": 1, "place_Å": "0.05 2.32 -2.70", "from_the_nearest_atom_with_the_most_spin_Å": 2.31, "neighbours": "6 O at 2.19 to 2.43 Å", "spin_on_each_atom": {"HSE06": -0.006, "DD-PBE0": -0.006, "r²SCAN": -0.007, "PBEsol": -0.005}, "spin_in_its_sphere_in_HSE06": {"s": -0.001, "p": -0.004, "d": -0.007, "f": 0.001}, "isotropic_a_MHz": {"HSE06": 5.26, "DD-PBE0": 5.35, "r²SCAN": 5.13, "PBEsol": 3.59}, "axial_b_MHz": {"HSE06": 0.19, "DD-PBE0": 0.2, "r²SCAN": 0.22, "PBEsol": 0.12}, "principal_values_in_HSE06_MHz": [5.65, 5.21, 4.93], "axis_of_b_in_HSE06": "0.80 -0.23 -0.55"}], "agreement_between_methods": {"about": "Each is against HSE06. The overlap is 1 − Σ|s − s′|/Σ(|s| + |s′|) over all atoms, and is 1 where their spins are the same. The counts and the mean are over the shells above that have a principal value of 5 MHz or more in HSE06, and the mean is of the changes' sizes, in the principal value whose axis lies nearest to that of HSE06's largest. DD-PBE0 has nearly HSE06's share of exact exchange in this host, so their agreement is little test.", "DD-PBE0": {"overlap_of_the_atoms'_spins": 0.99, "shells_with_the_same_sign_of_a": "7 of 7", "same_strongest_shell": true, "mean_change_in_the_largest_principal_value_percent": 2}, "r²SCAN": {"overlap_of_the_atoms'_spins": 0.91, "shells_with_the_same_sign_of_a": "7 of 7", "same_strongest_shell": true, "mean_change_in_the_largest_principal_value_percent": 15}, "PBEsol": {"overlap_of_the_atoms'_spins": 0.77, "shells_with_the_same_sign_of_a": "7 of 7", "same_strongest_shell": true, "mean_change_in_the_largest_principal_value_percent": 26}}, "host_crystal": {"space_group": "Ia-3", "primitive_cell_Å": ["5.3045 5.3045 5.3045", "5.3045 -5.3045 -5.3045", "-5.3045 5.3045 -5.3045"], "supercell_matrix": [[-1, 1, 0], [0, -1, 1], [1, 2, 1]], "nearest_image_Å": 15}, "run_times": ["a rough start in PBEsol or PBEsol+U, an HSE06 relaxation, and the couplings in HSE06 and then in the three other methods, in VASP (160 atoms): 8,316 s on 32 vCPUs (Intel Xeon)."]}